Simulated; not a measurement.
{"formula": "Ba4MgSi2N6", "space_group": "Fddd", "property": "shifts of the vibrations at Γ with pressure", "method": {"name": "harmonic modes at Γ, from force constants by perturbation theory in r²SCAN, in cells with 2% less and more volume, with the shape and atoms relaxed", "program": "The DFT code, with our own scripts for the modes and their slopes", "known_error": "In our tests on 14 insulators without moments, half of 62 measured slopes, all under 10 cm⁻¹ per GPa, were met within 0.4, and nine in ten within 1.1."}, "notes": ["A Grüneisen parameter is −d ln ν/d ln V, and a slope is that times the frequency over the bulk modulus, both at zero pressure and 0 K.", "Under 50 cm⁻¹ neither a Grüneisen parameter nor a slope counts as a value, since a small error in the forces can change them much.", "In our tests, two codes' Grüneisen parameters differed by up to 0.15 for lines above 170 cm⁻¹, and mostly by up to 0.4 for those from 90 to 150, and none under 90 was compared. For a line near 90 cm⁻¹ that pressure softens fast, they were −5.9 and −4.4.", "Polar modes are taken at their transverse frequencies.", "The remaining notes are on the crystal's structure and ground state.", "The gap in r²SCAN is typically 20 to 30% too narrow, by our tests."], "structure": {"origin_choice": 2, "cell": {"a": 7.89, "b": 11.363, "c": 20.414}, "sites": [["Ba", "16g", 0.125, 0.125, 0.2938], ["Ba", "16g", 0.125, 0.125, 0.4749], ["Mg", "8a", 0.125, 0.125, 0.125], ["Si", "16e", 0.4671, 0.125, 0.125], ["N", "16f", 0.125, 0.5099, 0.125], ["N", "32h", 0.0855, 0.3705, 0.4431]], "relaxed_in": "r²SCAN", "starting_structure": "a calculated one from the Materials Project"}, "values": {"highest_mode_slope_cm-1_per_GPa": 7.0, "highest_mode_gruneisen_parameter": 0.65, "least_gruneisen_parameter_of_modes_from_50_cm-1": -0.5, "modes": [{"frequency_cm-1": 42, "symmetry": "B2u", "allowed_in": "infrared", "gruneisen_parameter": null, "slope_cm-1_per_GPa": null, "kinetic_energy_and_motion": "Ba 99%"}, {"frequency_cm-1": 43, "symmetry": "B3u", "allowed_in": "infrared", "gruneisen_parameter": null, "slope_cm-1_per_GPa": null, "kinetic_energy_and_motion": "Ba 87%"}, {"frequency_cm-1": 55, "symmetry": "B3g", "allowed_in": "Raman", "gruneisen_parameter": 1.1, "slope_cm-1_per_GPa": 0.8, "kinetic_energy_and_motion": "Ba 75%, N 17%"}, {"frequency_cm-1": 68, "symmetry": "B2u", "allowed_in": "infrared", "gruneisen_parameter": 2.5, "slope_cm-1_per_GPa": 2.2, "kinetic_energy_and_motion": "Ba 98%"}, {"frequency_cm-1": 68, "symmetry": "B2g", "allowed_in": "Raman", "gruneisen_parameter": 1.1, "slope_cm-1_per_GPa": 0.9, "kinetic_energy_and_motion": "Ba 99%"}, {"frequency_cm-1": 76, "symmetry": "B3u", "allowed_in": "infrared", "gruneisen_parameter": 1.6, "slope_cm-1_per_GPa": 1.5, "kinetic_energy_and_motion": "Ba 99%"}, {"frequency_cm-1": 77, "symmetry": "B1g", "allowed_in": "Raman", "gruneisen_parameter": 1.7, "slope_cm-1_per_GPa": 1.6, "kinetic_energy_and_motion": "Ba 96%"}, {"frequency_cm-1": 80, "symmetry": "B3g", "allowed_in": "Raman", "gruneisen_parameter": 2.1, "slope_cm-1_per_GPa": 2.1, "kinetic_energy_and_motion": "Ba 95%"}, {"frequency_cm-1": 83, "symmetry": "B2g", "allowed_in": "Raman", "gruneisen_parameter": 2.0, "slope_cm-1_per_GPa": 2.1, "kinetic_energy_and_motion": "Ba 99%"}, {"frequency_cm-1": 83, "symmetry": "Ag", "allowed_in": "Raman", "gruneisen_parameter": 1.5, "slope_cm-1_per_GPa": 1.5, "kinetic_energy_and_motion": "Ba 100%"}, {"frequency_cm-1": 86, "symmetry": "Au", "allowed_in": "neither Raman nor infrared", "gruneisen_parameter": 1.4, "slope_cm-1_per_GPa": 1.4, "kinetic_energy_and_motion": "Ba 100%"}, {"frequency_cm-1": 97, "symmetry": "B2g", "allowed_in": "Raman", "gruneisen_parameter": -0.5, "slope_cm-1_per_GPa": -0.6, "kinetic_energy_and_motion": "Ba 56%, N 21%"}, {"frequency_cm-1": 100, "symmetry": "B3g", "allowed_in": "Raman", "gruneisen_parameter": 3.0, "slope_cm-1_per_GPa": 3.7, "kinetic_energy_and_motion": "Ba 72%, N 28%"}, {"frequency_cm-1": 101, "symmetry": "B3u", "allowed_in": "infrared", "gruneisen_parameter": 3.7, "slope_cm-1_per_GPa": 4.6, "kinetic_energy_and_motion": "N 47%, Ba 44%"}, {"frequency_cm-1": 103, "symmetry": "B1u", "allowed_in": "infrared", "gruneisen_parameter": 1.8, "slope_cm-1_per_GPa": 2.3, "kinetic_energy_and_motion": "Ba 91%"}, {"frequency_cm-1": 111, "symmetry": "B1g", "allowed_in": "Raman", "gruneisen_parameter": 1.5, "slope_cm-1_per_GPa": 2.0, "kinetic_energy_and_motion": "Ba 96%"}, {"frequency_cm-1": 123, "symmetry": "B2g", "allowed_in": "Raman", "gruneisen_parameter": 0.5, "slope_cm-1_per_GPa": 0.7, "kinetic_energy_and_motion": "Ba 93%"}, {"frequency_cm-1": 123, "symmetry": "B3u", "allowed_in": "infrared", "gruneisen_parameter": 2.7, "slope_cm-1_per_GPa": 4.2, "kinetic_energy_and_motion": "Ba 41%, N 32%, Si 17%"}, {"frequency_cm-1": 125, "symmetry": "Ag", "allowed_in": "Raman", "gruneisen_parameter": 1.4, "slope_cm-1_per_GPa": 2.2, "kinetic_energy_and_motion": "Ba 100%"}, {"frequency_cm-1": 126, "symmetry": "B2u", "allowed_in": "infrared", "gruneisen_parameter": 0.6, "slope_cm-1_per_GPa": 0.9, "kinetic_energy_and_motion": "Ba 91%"}, {"frequency_cm-1": 126, "symmetry": "B3g", "allowed_in": "Raman", "gruneisen_parameter": 1.5, "slope_cm-1_per_GPa": 2.3, "kinetic_energy_and_motion": "Ba 91%"}, {"frequency_cm-1": 134, "symmetry": "B3g", "allowed_in": "Raman", "gruneisen_parameter": 1.7, "slope_cm-1_per_GPa": 2.9, "kinetic_energy_and_motion": "N 33%, Ba 27%, Si 26%; shifts Si₂N₆ groups"}, {"frequency_cm-1": 142, "symmetry": "Au", "allowed_in": "neither Raman nor infrared", "gruneisen_parameter": 1.1, "slope_cm-1_per_GPa": 1.9, "kinetic_energy_and_motion": "Ba 99%"}, {"frequency_cm-1": 152, "symmetry": "B3u", "allowed_in": "infrared", "gruneisen_parameter": 1.2, "slope_cm-1_per_GPa": 2.3, "kinetic_energy_and_motion": "Ba 51%, N 47%"}, {"frequency_cm-1": 152, "symmetry": "B2u", "allowed_in": "infrared", "gruneisen_parameter": 3.6, "slope_cm-1_per_GPa": 6.8, "kinetic_energy_and_motion": "N 41%, Ba 28%, Si 19%; shifts Si₂N₆ groups"}, {"frequency_cm-1": 156, "symmetry": "B1u", "allowed_in": "infrared", "gruneisen_parameter": 2.1, "slope_cm-1_per_GPa": 4.2, "kinetic_energy_and_motion": "N 55%, Ba 25%, Si 20%; shifts Si₂N₆ groups"}, {"frequency_cm-1": 159, "symmetry": "B2g", "allowed_in": "Raman", "gruneisen_parameter": 3.7, "slope_cm-1_per_GPa": 7.5, "kinetic_energy_and_motion": "Ba 46%, N 32%"}, {"frequency_cm-1": 160, "symmetry": "B3g", "allowed_in": "Raman", "gruneisen_parameter": 1.9, "slope_cm-1_per_GPa": 3.8, "kinetic_energy_and_motion": "N 61%, Ba 38%; turns Si₂N₆ groups"}, {"frequency_cm-1": 204, "symmetry": "B1g", "allowed_in": "Raman", "gruneisen_parameter": 1.55, "slope_cm-1_per_GPa": 4.0, "kinetic_energy_and_motion": "N 64%, Si 26%; turns Si₂N₆ groups"}, {"frequency_cm-1": 212, "symmetry": "B1u", "allowed_in": "infrared", "gruneisen_parameter": 2.22, "slope_cm-1_per_GPa": 5.9, "kinetic_energy_and_motion": "N 72%, Si 27%; turns Si₂N₆ groups"}, {"frequency_cm-1": 220, "symmetry": "B1g", "allowed_in": "Raman", "gruneisen_parameter": 1.69, "slope_cm-1_per_GPa": 4.7, "kinetic_energy_and_motion": "N 74%, Si 25%"}, {"frequency_cm-1": 228, "symmetry": "B2g", "allowed_in": "Raman", "gruneisen_parameter": 1.77, "slope_cm-1_per_GPa": 5.1, "kinetic_energy_and_motion": "N 73%, Si 21%; turns Si₂N₆ groups"}, {"frequency_cm-1": 228, "symmetry": "B2u", "allowed_in": "infrared", "gruneisen_parameter": 1.82, "slope_cm-1_per_GPa": 5.2, "kinetic_energy_and_motion": "N 74%, Si 21%; turns Si₂N₆ groups"}, {"frequency_cm-1": 248, "symmetry": "B2g", "allowed_in": "Raman", "gruneisen_parameter": 0.34, "slope_cm-1_per_GPa": 1.1, "kinetic_energy_and_motion": "Mg 72%, N 15%"}, {"frequency_cm-1": 248, "symmetry": "B2u", "allowed_in": "infrared", "gruneisen_parameter": 0.33, "slope_cm-1_per_GPa": 1.0, "kinetic_energy_and_motion": "Mg 74%"}, {"frequency_cm-1": 253, "symmetry": "B1g", "allowed_in": "Raman", "gruneisen_parameter": 0.61, "slope_cm-1_per_GPa": 1.9, "kinetic_energy_and_motion": "N 48%, Mg 42%"}, {"frequency_cm-1": 269, "symmetry": "B1u", "allowed_in": "infrared", "gruneisen_parameter": 0.33, "slope_cm-1_per_GPa": 1.1, "kinetic_energy_and_motion": "Mg 59%, N 36%"}, {"frequency_cm-1": 290, "symmetry": "Ag", "allowed_in": "Raman", "gruneisen_parameter": 1.48, "slope_cm-1_per_GPa": 5.4, "kinetic_energy_and_motion": "N 100%; bends Si₂N₆ groups"}, {"frequency_cm-1": 293, "symmetry": "Au", "allowed_in": "neither Raman nor infrared", "gruneisen_parameter": 1.52, "slope_cm-1_per_GPa": 5.6, "kinetic_energy_and_motion": "N 100%; bends Si₂N₆ groups"}, {"frequency_cm-1": 316, "symmetry": "B3u", "allowed_in": "infrared", "gruneisen_parameter": 0.91, "slope_cm-1_per_GPa": 3.6, "kinetic_energy_and_motion": "N 99%; bends Si₂N₆ groups"}, {"frequency_cm-1": 321, "symmetry": "B3g", "allowed_in": "Raman", "gruneisen_parameter": 0.71, "slope_cm-1_per_GPa": 2.9, "kinetic_energy_and_motion": "N 99%; bends Si₂N₆ groups"}, {"frequency_cm-1": 350, "symmetry": "B1g", "allowed_in": "Raman", "gruneisen_parameter": 1.38, "slope_cm-1_per_GPa": 6.1, "kinetic_energy_and_motion": "Mg 43%, N 37%, Si 20%; stretches Mg–N"}, {"frequency_cm-1": 351, "symmetry": "B1u", "allowed_in": "infrared", "gruneisen_parameter": 1.59, "slope_cm-1_per_GPa": 7.0, "kinetic_energy_and_motion": "N 57%, Mg 34%; stretches Mg–N"}, {"frequency_cm-1": 397, "symmetry": "B3u", "allowed_in": "infrared", "gruneisen_parameter": 1.43, "slope_cm-1_per_GPa": 7.1, "kinetic_energy_and_motion": "Mg 80%; stretches Mg–N"}, {"frequency_cm-1": 400, "symmetry": "B3g", "allowed_in": "Raman", "gruneisen_parameter": 1.41, "slope_cm-1_per_GPa": 7.0, "kinetic_energy_and_motion": "Mg 78%, N 15%; stretches Mg–N"}, {"frequency_cm-1": 401, "symmetry": "B2u", "allowed_in": "infrared", "gruneisen_parameter": 0.66, "slope_cm-1_per_GPa": 3.3, "kinetic_energy_and_motion": "N 85%; bends Si₂N₆ groups"}, {"frequency_cm-1": 405, "symmetry": "B2g", "allowed_in": "Raman", "gruneisen_parameter": 0.63, "slope_cm-1_per_GPa": 3.2, "kinetic_energy_and_motion": "N 84%; bends Si₂N₆ groups"}, {"frequency_cm-1": 425, "symmetry": "B2g", "allowed_in": "Raman", "gruneisen_parameter": 0.37, "slope_cm-1_per_GPa": 2.0, "kinetic_energy_and_motion": "N 62%, Si 37%; bends Si₂N₆ groups"}, {"frequency_cm-1": 427, "symmetry": "B2u", "allowed_in": "infrared", "gruneisen_parameter": 0.4, "slope_cm-1_per_GPa": 2.1, "kinetic_energy_and_motion": "N 62%, Si 37%; bends Si₂N₆ groups"}, {"frequency_cm-1": 444, "symmetry": "Au", "allowed_in": "neither Raman nor infrared", "gruneisen_parameter": 0.75, "slope_cm-1_per_GPa": 4.2, "kinetic_energy_and_motion": "N 68%, Si 32%; bends Si₂N₆ groups"}, {"frequency_cm-1": 445, "symmetry": "Ag", "allowed_in": "Raman", "gruneisen_parameter": 0.76, "slope_cm-1_per_GPa": 4.2, "kinetic_energy_and_motion": "N 67%, Si 33%; bends Si₂N₆ groups"}, {"frequency_cm-1": 453, "symmetry": "B1u", "allowed_in": "infrared", "gruneisen_parameter": 0.51, "slope_cm-1_per_GPa": 2.9, "kinetic_energy_and_motion": "Si 62%, N 38%; bends Si₂N₆ groups"}, {"frequency_cm-1": 456, "symmetry": "B1g", "allowed_in": "Raman", "gruneisen_parameter": 0.53, "slope_cm-1_per_GPa": 3.0, "kinetic_energy_and_motion": "Si 64%, N 36%; bends Si₂N₆ groups"}, {"frequency_cm-1": 486, "symmetry": "B3g", "allowed_in": "Raman", "gruneisen_parameter": 0.75, "slope_cm-1_per_GPa": 4.6, "kinetic_energy_and_motion": "N 85%; bends Si₂N₆ groups"}, {"frequency_cm-1": 488, "symmetry": "B3u", "allowed_in": "infrared", "gruneisen_parameter": 0.75, "slope_cm-1_per_GPa": 4.6, "kinetic_energy_and_motion": "N 85%; bends Si₂N₆ groups"}, {"frequency_cm-1": 524, "symmetry": "B1u", "allowed_in": "infrared", "gruneisen_parameter": 0.5, "slope_cm-1_per_GPa": 3.2, "kinetic_energy_and_motion": "N 69%, Si 28%; bends Si₂N₆ groups"}, {"frequency_cm-1": 536, "symmetry": "B1g", "allowed_in": "Raman", "gruneisen_parameter": 0.63, "slope_cm-1_per_GPa": 4.2, "kinetic_energy_and_motion": "N 85%; bends Si₂N₆ groups"}, {"frequency_cm-1": 595, "symmetry": "Ag", "allowed_in": "Raman", "gruneisen_parameter": 0.54, "slope_cm-1_per_GPa": 4.0, "kinetic_energy_and_motion": "N 71%, Si 29%; bends Si₂N₆ groups"}, {"frequency_cm-1": 596, "symmetry": "Au", "allowed_in": "neither Raman nor infrared", "gruneisen_parameter": 0.54, "slope_cm-1_per_GPa": 4.1, "kinetic_energy_and_motion": "N 67%, Si 33%; bends Si₂N₆ groups"}, {"frequency_cm-1": 603, "symmetry": "B1u", "allowed_in": "infrared", "gruneisen_parameter": 0.74, "slope_cm-1_per_GPa": 5.6, "kinetic_energy_and_motion": "N 92%; stretches Si–N antisymmetrically"}, {"frequency_cm-1": 604, "symmetry": "B1g", "allowed_in": "Raman", "gruneisen_parameter": 0.73, "slope_cm-1_per_GPa": 5.6, "kinetic_energy_and_motion": "N 91%; stretches Si–N antisymmetrically"}, {"frequency_cm-1": 683, "symmetry": "B3u", "allowed_in": "infrared", "gruneisen_parameter": 0.55, "slope_cm-1_per_GPa": 4.7, "kinetic_energy_and_motion": "N 62%, Si 36%; stretches Si–N"}, {"frequency_cm-1": 685, "symmetry": "B3g", "allowed_in": "Raman", "gruneisen_parameter": 0.54, "slope_cm-1_per_GPa": 4.6, "kinetic_energy_and_motion": "N 64%, Si 34%; stretches Si–N"}, {"frequency_cm-1": 689, "symmetry": "B2u", "allowed_in": "infrared", "gruneisen_parameter": 0.47, "slope_cm-1_per_GPa": 4.0, "kinetic_energy_and_motion": "Si 52%, N 48%; stretches Si–N"}, {"frequency_cm-1": 689, "symmetry": "B2g", "allowed_in": "Raman", "gruneisen_parameter": 0.46, "slope_cm-1_per_GPa": 4.0, "kinetic_energy_and_motion": "Si 52%, N 47%; stretches Si–N"}, {"frequency_cm-1": 721, "symmetry": "Ag", "allowed_in": "Raman", "gruneisen_parameter": 0.48, "slope_cm-1_per_GPa": 4.3, "kinetic_energy_and_motion": "N 92%; stretches Si–N symmetrically"}, {"frequency_cm-1": 723, "symmetry": "Au", "allowed_in": "neither Raman nor infrared", "gruneisen_parameter": 0.48, "slope_cm-1_per_GPa": 4.3, "kinetic_energy_and_motion": "N 95%; stretches Si–N symmetrically"}, {"frequency_cm-1": 762, "symmetry": "B2u", "allowed_in": "infrared", "gruneisen_parameter": 0.74, "slope_cm-1_per_GPa": 7.0, "kinetic_energy_and_motion": "N 61%, Si 39%; stretches Si–N antisymmetrically"}, {"frequency_cm-1": 763, "symmetry": "B2g", "allowed_in": "Raman", "gruneisen_parameter": 0.74, "slope_cm-1_per_GPa": 7.1, "kinetic_energy_and_motion": "N 61%, Si 39%; stretches Si–N antisymmetrically"}, {"frequency_cm-1": 771, "symmetry": "B3u", "allowed_in": "infrared", "gruneisen_parameter": 0.69, "slope_cm-1_per_GPa": 6.6, "kinetic_energy_and_motion": "N 90%; stretches Si–N symmetrically"}, {"frequency_cm-1": 772, "symmetry": "B3g", "allowed_in": "Raman", "gruneisen_parameter": 0.69, "slope_cm-1_per_GPa": 6.7, "kinetic_energy_and_motion": "N 89%; stretches Si–N symmetrically"}, {"frequency_cm-1": 808, "symmetry": "B1u", "allowed_in": "infrared", "gruneisen_parameter": 0.7, "slope_cm-1_per_GPa": 7.1, "kinetic_energy_and_motion": "N 62%, Si 38%; stretches Si–N antisymmetrically"}, {"frequency_cm-1": 836, "symmetry": "Ag", "allowed_in": "Raman", "gruneisen_parameter": 0.66, "slope_cm-1_per_GPa": 6.9, "kinetic_energy_and_motion": "N 70%, Si 30%; stretches Si–N symmetrically"}, {"frequency_cm-1": 858, "symmetry": "Au", "allowed_in": "neither Raman nor infrared", "gruneisen_parameter": 0.65, "slope_cm-1_per_GPa": 7.0, "kinetic_energy_and_motion": "N 70%, Si 30%; stretches Si–N symmetrically"}, {"frequency_cm-1": 863, "symmetry": "B1g", "allowed_in": "Raman", "gruneisen_parameter": 0.65, "slope_cm-1_per_GPa": 7.0, "kinetic_energy_and_motion": "N 62%, Si 37%; stretches Si–N antisymmetrically"}], "bulk_modulus_GPa": 80, "percent_change_of_axes_for_1_percent_of_volume": {"a": 0.26, "b": 0.46, "c": 0.28}}, "ground_state": {"method": "r²SCAN", "program": "dft", "energy_above_hull_meV_per_atom": 0, "magnetic_order": "none"}, "notes_on_the_results": {"notes": ["A separate calculation of its harmonic spectrum, by frozen waves, found no imaginary mode at its own wavevectors."]}, "run_times": {"this_property": ["r²SCAN relaxation in a fixed cell, 6 runs (26 atoms, 96 k-points): from 14 s (2 steps) to 28 s (4 steps) on 16 vCPUs (AMD EPYC), summing to 2.2 min.", "r²SCAN DFPT Γ-point phonons with their ground state, 3 runs (26 atoms, 45 k-points): 58 to 61 s each on 16 vCPUs (AMD EPYC), summing to 3.0 min.", "Together these used 84 vCPU-minutes."]}}